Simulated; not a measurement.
{"formula": "Y2ScAlO6", "space_group": "P2_1/c", "property": "dielectric response", "method": {"name": "r²SCAN perturbation theory, at 0 K", "program": "dft", "known_error": "In our tests against measurements, in r²SCAN, electronic permittivities under 5, in transition metals' compounds, were typically 10% off (4 crystals), and static ones under 20 were 4% off (85, mostly measured at room temperature)."}, "notes": ["The indices and the reflectance, at normal incidence, hold well below the gap and above the vibrations, and the polarisability is by Clausius and Mossotti's relation. A single permittivity is a mean over directions, and the single index and the reflectance follow from the mean electronic permittivity. The principal indices are listed lowest first, and the birefringence is their spread.", "Tensors have x along a and y in the plane of a and b, and a Born tensor is that of the atom at its site's listed position, with a row for each direction of the field. An element's sites are numbered in the structure's order.", "The listed frequencies are harmonic, at Γ and transverse, with each degenerate set given once. Stability away from Γ wasn't calculated.", "The remaining notes are on the crystal's structure and ground state.", "The gap in r²SCAN is typically 20 to 30% too narrow, by our tests."], "values": {"static_permittivity": 19.5, "electronic_permittivity": 4.12, "ionic_permittivity": 15.3, "refractive_index": 2.03, "principal_refractive_indices": [2.004, 2.039, 2.046], "birefringence": 0.042, "reflectance_below_the_gap": 0.116, "electronic_polarisability_Å3_per_formula_unit": 13.6, "static_permittivity_tensor": [[20.1, 0, 0.6], [0, 17.7, 0], [0.6, 0, 20.6]], "electronic_permittivity_tensor": [[4.18, 0, 0.02], [0, 4.16, 0], [0.02, 0, 4.02]], "born_charges_e": [{"site": "Y", "mean": 3.8, "tensor": [[3.95, -0.21, 0.08], [-0.04, 3.88, 0.02], [-0.08, -0.12, 3.56]]}, {"site": "Sc", "mean": 3.72, "tensor": [[3.72, -0.06, 0.02], [-0.2, 3.76, 0.15], [0.19, 0.06, 3.69]]}, {"site": "Al", "mean": 3.25, "tensor": [[3.2, -0.16, -0.11], [-0.08, 3.31, -0.05], [0.02, -0.07, 3.23]]}, {"site": "O1", "mean": -2.45, "tensor": [[-2.5, -0.35, 0.12], [-0.35, -2.17, -0.06], [0.14, -0.08, -2.68]]}, {"site": "O2", "mean": -2.42, "tensor": [[-2.37, 0.2, -0.16], [0.22, -2.73, 0.25], [-0.14, 0.21, -2.17]]}, {"site": "O3", "mean": -2.41, "tensor": [[-2.54, -0.19, 0], [-0.22, -2.52, 0.02], [-0.03, 0.08, -2.17]]}], "infrared_active_frequencies_cm-1": [117, 142, 154, 178, 202, 212, 229, 243, 270, 299, 305, 331, 333, 335, 359, 366, 376, 392, 393, 406, 433, 442, 452, 472, 503, 518, 526, 563, 567, 571, 576, 599, 619], "permittivity_that_each_adds": [0.0, 0.12, 0.18, 3.23, 0.06, 2.83, 0.18, 1.68, 0.23, 0.1, 0.0, 0.87, 0.77, 0.63, 0.35, 0.38, 0.32, 0.62, 0.29, 0.44, 0.32, 0.36, 0.8, 0.08, 0.14, 0.1, 0.0, 0.04, 0.03, 0.07, 0.04, 0.07, 0.0], "other_optical_frequencies_cm-1": [148, 153, 168, 176, 186, 213, 257, 274, 309, 323, 358, 363, 392, 426, 463, 471, 474, 493, 507, 517, 557, 647, 679, 696], "highest_polar_longitudinal_frequency_cm-1": 721}, "structure": {"cell": {"a": 5.293, "b": 5.548, "c": 9.266, "beta": 124.55}, "sites": [["Y", "4e", 0.2666, 0.062, 0.7498], ["Sc", "2a", 0, 0, 0], ["Al", "2d", 0.5, 0, 0.5], ["O", "4e", 0.1537, 0.039, 0.2617], ["O", "4e", 0.2624, 0.6884, 0.0544], ["O", "4e", 0.3736, 0.2083, 0.0584]], "relaxed_in": "r²SCAN", "starting_structure": "a calculated one from the Alexandria database"}, "ground_state": {"method": "r²SCAN", "program": "dft", "energy_above_hull_meV_per_atom": 31, "magnetic_order": "none"}, "notes_on_the_results": {"notes": ["Of the 15.3 that the ions add to the mean permittivity, 3.23 comes from the vibration at 178 cm⁻¹ (kinetic energy 63% O and 28% Y), 2.83 from that at 212 cm⁻¹ (47% O and 37% Y) and 1.68 from that at 243 cm⁻¹ (43% Y and 38% O). The lowest vibration that adds 0.1 or more is at 142 cm⁻¹ (77% Y and 15% Sc), and adds 0.12. The polar vibrations' mean frequency, weighted by what each adds and taken over inverse squares, is 242 cm⁻¹.", "The lowest optical vibration's kinetic energy is 77% Y and 16% O, and the highest one's 100% O.", "The structure's symmetry forbids piezoelectricity."]}, "run_times": {"this_property": ["r²SCAN DFPT Γ-point phonons, permittivity and Born charges with their ground state (20 atoms, 48 k-points, further k-points of its own for the field's response): 38 s on 16 vCPUs (AMD EPYC)."]}}